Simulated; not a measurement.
{"step": "Ti(NH3)Cl3* → Ti(NH2)Cl3* + H*", "face": "TiN(100)", "about": "Part of a network of reactions for the thermal atomic layer deposition of TiN on itself. The slab was cut from the crystal at rev-vdW-DF2's lattice (a = 4.230 Å), and is 6.4 Å thick, with its lowest 50% of atoms held and N and Ti outermost. In rev-vdW-DF2 it had the lowest surface energy of 6 endings with the film's own formula, of 6 low-index faces that aren't polar, each in its smallest cell. In rev-vdW-DF2's tests of this slab with Cl, CO and an adatom, a finer k-mesh than the energies' moved an energy of adsorption by up to 0.03 eV (1.4%), a wider cell (where the site was the same) by 0.010 eV (0.5%), and more held layers by 0.12 eV (6.2%), where the percentages are of those energies' mean size. Its low work function can bring the program's warning of density in the vacuum, but 7.5 Å more vacuum moved the energies of NH₃, NH₂ and Br by under 0.001 eV (0.1% of their binding). Vibrations are taken on a rigid slab, so by the reduced mass the stretch of a bond to one of its N, other than H's, can be a quarter or more too low.", "method": "Plane-wave PAW DFT in our DFT code. rev-vdW-DF2 made the structures and vibrations, from starts that learned potentials proposed, and r²SCAN+rVV10, optB88-vdW and RPBE are single points on those structures. optB88-vdW is close kin to rev-vdW-DF2, so their agreement shows little, and RPBE has no dispersion, so it binds large fragments too weakly. A star marks what is adsorbed. Each fragment is alone in its cell on a clean face, where a film that grows is crowded and rough. Energies are electronic, with no zero-point energy unless they say so. The slab is Ti48N48, with its lowest 48 atoms held, in a cell of 1.07 nm² by 25 Å, with a dipole correction. Its k-mesh is 2×2 shifted for structures and 3×3 for energies, which are extrapolated from a Gaussian smearing of 0.2 eV. Each energy had a search for lower electronic states. rev-vdW-DF2's also tested for a magnet, and the other methods have spin only where it found one. Wavenumbers are with the slab held still, so by the reduced mass the stretch of a bond to one of its atoms is too low, by up to about half where that atom is much the lighter. Reactants and products are each at their lowest found, and apart, from runs that aren't among those timed here. Atoms count as bonded within 1.22 times the sum of their covalent radii plus 0.1 Å, and hollows of different stacking aren't told apart.", "search": "The learned potential PET-MAD began 18 scans and 40 guesses with the bonds half made, and refined the lowest, which it also tried at 24 other places. Another learned potential climbed from 32 copies of the lowest tops. DFT tried 2 of the lowest paths, and a lower one may exist. Moves between sites and conformers are taken to be faster than the step. One calculator jumped between all these structures, which is the likely cause of any warning on its trajectory's energy.", "known_errors": ["Against 15 barriers of small molecules on Ru, Rh, Ir and NiAl, derived from measurements (three are those of functionals that match molecular beams, one of them RPBE), the mean absolute error was 0.41 eV (46% of the mean size) in rev-vdW-DF2, 0.50 (55%) in r²SCAN+rVV10, 0.35 (39%) in optB88-vdW and 0.16 (18%) in RPBE. On average rev-vdW-DF2 put the 7 from the gas 0.56 eV (77%) too low, the 5 splittings on the surface 0.29 eV (31%) too low and the 3 recombinations 0.28 eV (22%) too high. In rev-vdW-DF2, 29 differences between them of over 0.2 eV (0.87 on average) were 58% off, and 86% had the right sign. So rev-vdW-DF2 missed our pass mark (0.2 eV and 25%, with differences under 50% off and 85% right in sign). RPBE met it. Trends between faces are barely tested. No measured case had a halogen, a precursor or a large ligand, or was on Mo or a silicide.", "In all 26 whole reactions that were checked against tabulated enthalpies (of metal halides, carbonyls and RuO₄), all four methods put the way from the gaseous precursor to the film too far uphill, by a mean 1.6 to 1.9 eV a molecule (47% to 57% of the mean size). Their spread doesn't show this error, and how it's shared among the steps is unknown.", "A random 162 steps were searched again on PET-MAD alone, about three times as hard and from another seed. In rev-vdW-DF2 its top was over 0.1 eV lower (about 14% of a typical barrier) in 24, and that much higher in 11. Only 10 of the lower ones were converged saddles that lead to the products, and those were at most 0.5 eV lower.", "As a test of the program alone, VASP made r²SCAN+rVV10 single points on the same structures for 1099 steps of smaller fragments without spin. Its barriers differed from our DFT code's by a mean 0.004 eV (0.6% of their mean size), and by at most 0.03."], "outcome": "The top is a saddle that was converged on DFT's forces, with a negative curvature along its mode. DFT relaxations from its two sides gave the structures before and after it. Those could stop at 0.05 eV/Å, so either may be a shelf and no true minimum.", "top_above_the_reactants_eV": {"rev-vdW-DF2": 0.48, "r²SCAN+rVV10": 0.47, "optB88-vdW": 0.52, "RPBE": 0.61, "range": "0.14 eV, 27% of their mean size (0.05 eV without RPBE)"}, "reaction_energy_eV": {"rev-vdW-DF2": -0.58, "r²SCAN+rVV10": -0.86, "optB88-vdW": -0.7, "RPBE": -0.56, "range": "0.30 eV, 44% of their mean size (0.28 eV without RPBE)", "signs": "agree"}, "rates": {"about": "By transition-state theory, at kT/h over the highest in free energy of the top and the two sides, with no tunnelling, diffusion or count of equivalent paths. Where two fragments meet, a constant is per site, and is to be multiplied by both coverages. The adsorbate's atoms vibrate harmonically on a rigid slab, with imaginary modes and those under 50 cm⁻¹ raised to that, which understates the entropy of what is loosely bound.", "°C": [200, 300, 400], "forward": {"rev-vdW-DF2_zero_point_change_to_the_top_eV": -0.13, "rev-vdW-DF2_prefactor_over_the_top_at_300_°C_per_s": "9.3e+11", "log10_rate_constant_per_s": {"rev-vdW-DF2": [8.3, 8.9, 9.4], "r²SCAN+rVV10": [8.4, 9.0, 9.4], "optB88-vdW": [7.8, 8.5, 9.1], "RPBE": [6.9, 7.8, 8.4], "range": [1.5, 1.2, 1.0], "range_without_RPBE": [0.6, 0.5, 0.3]}}, "backward": {"rev-vdW-DF2_zero_point_change_to_the_top_eV": 0.02, "rev-vdW-DF2_prefactor_over_the_top_at_300_°C_per_s": "7.2e+12", "log10_rate_constant_per_s": {"rev-vdW-DF2": [1.3, 3.3, 4.7], "r²SCAN+rVV10": [-1.6, 1.0, 2.7], "optB88-vdW": [-0.4, 1.9, 3.6], "RPBE": [0.2, 2.4, 4.0], "range": [2.9, 2.3, 2.0], "range_without_RPBE": [2.9, 2.3, 2.0]}}}, "in_rev-vdW-DF2": {"apart": {"Ti(NH3)Cl3*": "Ti to 1 N and 4 Ti; Cl to 1 Ti (×3)", "Ti(NH2)Cl3*": "Ti to 1 N and 4 Ti; Cl to 1 Ti (×3); N to 1 Ti", "H*": "H to 1 Ti"}, "along_the_path": {"before": {"eV_against_the_top_on_the_structures_mesh": -0.49, "parting_N5–H6_Å": 1.04, "bonded": "Ti to 1 N and 4 Ti; Cl to 1 Ti (×3)"}, "top": {"eV_against_the_top_on_the_structures_mesh": 0.0, "parting_N5–H6_Å": 1.37, "bonded": "Ti to 1 N and 4 Ti; Cl to 1 Ti (×3); N to 1 Ti; H to 1 Ti"}, "after": {"eV_against_the_top_on_the_structures_mesh": -0.6, "parting_N5–H6_Å": 2.33, "bonded": "Ti to 1 N and 4 Ti; Cl to 1 Ti (×3); N to 1 Ti; H to 1 N"}}, "at_the_top": {"bonds_to_the_slab_Å": {"Ti1–N(s)": [1.95], "Ti1–Ti(s)": [2.84, 2.99, 2.99, 3.07], "Cl2–Ti(s)": [2.52], "Cl3–Ti(s)": [2.58], "Cl4–Ti(s)": [2.58], "N5–Ti(s)": [2.25], "H6–Ti(s)": [1.95]}, "own_bonds_Å": {"Ti1–Cl2": 2.41, "Ti1–Cl3": 2.37, "Ti1–Cl4": 2.37, "Ti1–N5": 2.27, "N5–H7": 1.03, "N5–H8": 1.03}, "bader_charge_e": -0.47, "bader_charges_e": {"Ti1": 1.66, "Cl2": -0.67, "Cl3": -0.68, "Cl4": -0.68, "N5": -1.23, "H6": 0.39, "H7": 0.36, "H8": 0.36}, "work_function_eV": {"clean": 3.17, "with_it": 3.79}, "d_band_centre_of_the_bonded_atoms_when_clean_eV": 0.79, "largest_move_of_a_slab_atom_Å": 0.15, "wavenumbers_cm-1": "1426i 82 94 96 150 154 164 167 183 197 249 275 342 349 376 419 540 694 779 1289 1471 1554 3330 3421", "structure_Å": "Ti1 0.00 0.00 1.98; Cl2 0.46 -2.31 2.50; Cl3 2.25 0.52 2.52; Cl4 -2.28 -0.38 2.52; N5 -0.44 2.22 2.12; H6 -0.65 3.26 1.26; H7 -1.30 2.26 2.68; H8 0.33 2.58 2.69; Ti(s) 0.45 -2.29 -0.02; Ti(s) -0.38 1.90 -0.10; Ti(s) 2.19 0.27 -0.04; Ti(s) -2.12 -0.59 -0.04; N(s) 0.04 -0.17 0.04"}}, "run_times": ["a search for a fragment's poses with the learned potential PET-MAD (104 atoms): 918 s on 16 vCPUs (Intel Xeon).", "a search for a step's saddles with the learned potential PET-MAD (104 atoms): 802 s on 16 vCPUs (Intel Xeon).", "rev-vdW-DF2 search for a saddle and its ends in our DFT code, with the learned potential PET-MAD choosing the steps (104 atoms): 465 s on 16 vCPUs (AMD EPYC).", "rev-vdW-DF2 relaxation of a slab in our DFT code (96 atoms): 72 s on 16 vCPUs (Intel Xeon).", "rev-vdW-DF2 single point on a slab in our DFT code, with a search for lower electronic states, 3 runs (96 to 104 atoms): 53 to 1,156 s each on 16 vCPUs (AMD EPYC, Intel Xeon).", "r²SCAN+rVV10 single point on a slab in our DFT code, with a search for lower electronic states, 2 runs (96 to 104 atoms): 135 to 141 s each on 16 vCPUs (AMD EPYC).", "optB88-vdW single point on a slab in our DFT code, with a search for lower electronic states, 2 runs (96 to 104 atoms): 53 to 73 s each on 16 vCPUs (AMD EPYC, Intel Xeon).", "RPBE single point on a slab in our DFT code, with a search for lower electronic states, 2 runs (96 to 104 atoms): 123 to 125 s each on 16 vCPUs (AMD EPYC, Intel Xeon).", "searches for saddles and their ends with a learned potential, and not DFT (104 atoms): 14 s on one shared H100.", "rev-vdW-DF2 force constants of an adsorbate by finite differences in our DFT code, 2 runs (104 atoms): 344 to 554 s each on 16 vCPUs (AMD EPYC, Intel Xeon)."]}